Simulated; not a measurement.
{"formula": "WMoCr2", "space_group": "Fm-3m", "property": "magnetic ground state among collinear orders", "method": {"name": "r²SCAN", "program": "dft", "known_error": "On metals of V to Ni other than oxides and halides in our tests, it told rightly whether a magnet has a net moment or is an antiferromagnet in 82 of 96, made strong magnets' net moments 14% too large on average, and gave moments to 13 of 22 that have no magnetic order. Its competing phases and elements may have used any of our builds. Put on one zero, their energies agreed within 0.13 meV per atom in nine of ten, but about one magnetic run in fifty ended in another state."}, "notes": ["The moments are spins alone, and a site's is that within a sphere whose radius is about 0.4 of its atom's shortest bond.", "The values with spin–orbit coupling rest on a further run, with no atom moved and the spins started along c. All the others leave it out.", "Moments that are too large can reverse the polarisation's sign, as they do in iron.", "r²SCAN puts the magnetic metals Cr, Fe and Co too low in energy beside many of their compounds, so one that has been made can seem unstable, most of all where that element is among its competing phases.", "In our tests r²SCAN made most magnetic metals' net moments too large, a few by over half. A weak moment can be several times too large, and even a large one may not be real."], "caution": "Some of these results are doubtful; see the notes after them.", "structure": {"cell": {"a": 6.02}, "sites": [["W", "4a", 0, 0, 0], ["Mo", "4b", 0.5, 0.5, 0.5], ["Cr", "8c", 0.25, 0.25, 0.25]], "relaxed_in": "r²SCAN", "starting_structure": "a calculated one from the Alexandria database"}, "values": {"magnetic_order": "ferrimagnetic", "kind_of_order_is_decided_in_this_method": false, "net_moment_μB_per_formula_unit": 0.29, "magnetisation_T": 0.061, "site_moments_μB": {"W": -0.22, "Mo": -0.26, "Cr": 0.44}, "spin_polarisation_at_fermi_level_percent": -20, "with_spin_orbit": {"sizes_of_spin_moments_μB": {"W": 0.21, "Mo": 0.25, "Cr": 0.42}, "net_spin_moment_μB_per_formula_unit": 0.27}, "without_it_on_the_same_k_points": {"sizes_of_spin_moments_μB": {"W": 0.21, "Mo": 0.25, "Cr": 0.42}, "net_spin_moment_μB_per_formula_unit": 0.26}, "list_of_orders": [{"order": "the ground state's order (spins opposed in all of the Cr–W pairs at 2.61 Å)", "energy_meV_per_magnetic_atom": 0}, {"order": "no moments", "energy_meV_per_magnetic_atom": 3.2}]}, "ground_state": {"method": "r²SCAN", "program": "dft", "energy_above_hull_meV_per_atom": 169}, "notes_on_the_results": {"notes": ["Another order lies about as low in the rougher runs, and the net moment is small, so the kind of order isn't decided.", "By their coarse meshes of k-points, the list's energies can be several meV off.", "The polarisation is averaged over about 0.1 eV, and is negative since it favours the minority spin.", "Spins are opposed in all of the Cr–Mo pairs at 2.61 Å and in none of the Cr–Cr pairs at 3.01 Å. DFT often gives a metal weak moments that the real one lacks, so this one's may not be real.", "This is the lowest state found from 17 collinear starts. The list's distances and energies, per Mo or Cr atom, are from rougher runs with fewer k-points, on the structure relaxed from parallel spins. Some spins of a parallel start turned over by themselves, so there is no relaxed parallel state to compare with."]}}